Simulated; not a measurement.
{"formula": "TiO2", "space_group": "P2_1/c", "property": "elastic stiffness", "method": {"name": "r²SCAN, from the stresses under strains of about 1% with the atoms relaxed, at 0 K", "program": "dft", "known_error": "In our tests of r²SCAN on semiconductors and insulators without moments, the bulk modulus was typically 6% from the measured one (167 crystals), and the shear modulus 4%, mostly too high (57)."}, "notes": ["The constants are the independent ones, in Voigt's notation, with x along a and y in the plane of a and b.", "The first three moduli are a polycrystal's, as Hill's means of Reuss's and Voigt's bounds, and they give the sound speeds and the Debye temperature. The hydrostatic bulk modulus is a single crystal's, in the limit of zero pressure. The minimum conductivity is Cahill's estimate of what vibrations alone would carry in the same solid fully disordered, at high temperature, and isn't the crystal's.", "An elastically stable crystal can still have unstable vibrations.", "The remaining notes are on the crystal's structure and ground state.", "The gap in r²SCAN is typically 20 to 30% too narrow, by our tests."], "values": {"bulk_modulus_GPa": 186, "shear_modulus_GPa": 98.6, "young_modulus_GPa": 251, "poisson_ratio": 0.28, "elastically_stable": true, "elastic_constants_GPa": {"C11": 361, "C12": 140, "C13": 67.7, "C22": 399, "C23": 137, "C33": 285, "C44": 63.6, "C55": 100, "C66": 125, "C15": 59.5, "C25": 10.9, "C35": -12.1, "C46": 0.4}, "density_g_per_cm3": 4.57, "hydrostatic_bulk_modulus_GPa": 180, "bulk_modulus_bounds_GPa": [180, 193], "shear_modulus_bounds_GPa": [92.8, 104], "universal_anisotropy_index": 0.69, "bulk_over_shear_modulus": 1.89, "young_moduli_along_x_y_z_GPa": [277, 300, 232], "linear_compressibilities_along_x_y_z_per_TPa": [2.11, 0.93, 2.52], "longitudinal_sound_speed_km_per_s": 8.34, "transverse_sound_speed_km_per_s": 4.64, "mean_sound_speed_km_per_s": 5.17, "debye_temperature_K": 723, "minimum_lattice_thermal_conductivity_W_per_m_K": 2.2}, "measured": ["Measured on TiO2 (phase not stated): Debye temperature 760 K (limit as T approaches 0 K).", "Measured on TiO2 (tetragonal): Debye temperature 760 K (single crystal).", "Measured on TiO2 (rutile, P42/mnm): Debye temperature 780.1 K (298 K, from elastic constants, Hill average of single-crystal elastic constants, ultrasonic pulse).", "Measured on TiO2 (P42/mnm): Poisson's ratio 0.28 (296 K, purity 99.6%, sample density 4.01 g/cm3).", "Measured on TiO2 (rutile, P42/mnm): Poisson's ratio 0.27 (isotropic average).", "Measured on TiO2 (rutile, P42/mnm): Poisson's ratio 0.278.", "Measured on TiO2 (phase not stated): Young's modulus 290 GPa (ceramic).", "Measured on TiO2 (rutile, P42/mnm): Young's modulus 284.2 GPa (polycrystal, 298 K).", "Measured on TiO2 (phase not stated): Young's modulus 283 GPa (298 K, isotropic average from single-crystal elastic constants).", "Measured: bulk modulus 290 GPa (powder, high-pressure X-ray diffraction).", "Measured: density 4.72 g/cm³ (akaogiite).", "Measured on TiO2 (phase not stated): longitudinal speed of sound 9.15 km/s (298 K).", "Measured on TiO2 (rutile, P42/mnm): longitudinal speed of sound 9.26 km/s (polycrystal, Hill average from single-crystal data).", "Measured on TiO2 (phase not stated): longitudinal speed of sound 9.26 km/s (298 K).", "Measured on TiO2 (tetragonal): shear modulus 113 GPa (polycrystal, 293 K).", "Measured on TiO2 (rutile, P42/mnm): shear modulus 108.1 GPa (isotropic polycrystalline average).", "Measured on TiO2 (phase not stated): shear modulus 112 GPa (298 K, isotropic average from single-crystal elastic constants).", "Measured on TiO2 (rutile, P42/mnm): transverse speed of sound 5.04 km/s.", "Measured on TiO2 (P42/mnm): transverse speed of sound 5.14 km/s (Voigt-Reuss-Hill average of measured elastic constants)."], "structure": {"cell": {"a": 4.804, "b": 4.866, "c": 5.04, "beta": 99.87}, "sites": [["Ti", "4e", 0.223, 0.0545, 0.2855], ["O", "4e", 0.0537, 0.742, 0.5366], ["O", "4e", 0.4365, 0.1777, 0.6477]], "relaxed_in": "r²SCAN", "starting_structure": "a calculated one from the Materials Project"}, "ground_state": {"method": "r²SCAN", "program": "dft", "energy_above_hull_meV_per_atom": 41, "magnetic_order": "none"}, "notes_on_the_results": {"notes": ["The remaining notes are on the crystal's structure and ground state.", "The crystal lies 41 meV per atom above another structure of this formula, a measured one (COD 7206075) in space group I4_1/amd."]}, "run_times": {"this_property": ["r²SCAN relaxation in a fixed cell for the elastic constants, 9 runs (12 atoms, 150 k-points): from 5 s (1 step) to 12 s (5 steps) on 16 vCPUs (AMD EPYC), summing to 80 s."]}}